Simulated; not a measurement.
{"formula": "LaY2Ga", "space_group": "P4/mmm", "property": "magnetic moments under pressure", "method": {"name": "r²SCAN, from cells of slightly less and more volume with the shape and atoms relaxed, at 0 K", "program": "dft", "known_error": "In our tests of r²SCAN on three strongly magnetic metals, the net moment's fall with pressure was within 12% of the measured one in two of them, but three times too small in YFe₂, and in 29 crystals whose d ln m/d ln V was 1 or more, another meta-GGA found no magnetic order in half, and typically differed by a factor of two in the rest."}, "notes": ["The remaining notes are on the crystal's structure and ground state.", "r²SCAN can give a metal moments that are too large, or that the real one lacks, and can choose the wrong order."], "structure": {"cell": {"a": 3.682, "c": 8.541}, "sites": [["La", "1a", 0, 0, 0], ["Y", "2h", 0.5, 0.5, 0.2999], ["Ga", "1b", 0, 0, 0.5]], "relaxed_in": "r²SCAN", "starting_structure": "a calculated one from the Alexandria database"}, "values": {"log_moment_slope_with_log_volume": 0.91, "hydrostatic_bulk_modulus_GPa": 44.1}, "ground_state": {"method": "r²SCAN", "program": "dft", "energy_above_hull_meV_per_atom": 73, "magnetic_order": "antiferromagnetic"}, "notes_on_the_results": {"notes": ["With 2% less and more volume (steps of 0.02 in ln V), and the shape and atoms relaxed, in the same magnetic order, the pressure changes by +0.91 and −0.86 GPa, which is a bulk modulus of 44.1 GPa. Each 1% of volume changes a by 0.34% and c by 0.31%.", "The integral of the spin density's size, which is 0.66 μB per atom, changes by −1.97% when squeezed and by +1.67% when stretched, so d ln m/d ln V is 0.91."]}, "run_times": {"this_property": ["r²SCAN relaxation in a fixed cell, 7 runs (8 atoms, 392 k-points, spin-polarised): from 13 s (2 steps) to 20 s (3 steps) on 16 vCPUs (AMD EPYC), summing to 2.0 min."]}}